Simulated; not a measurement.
{"formula": "Mg7Si8O22(O2)", "space_group": "C2/m", "property": "Seebeck coefficient against doping and temperature", "of": {"carriers": "holes"}, "method": {"name": "Boltzmann equation at a constant relaxation time, on r²SCAN's bands with spin–orbit coupling", "program": "The DFT code and BoltzTraP2 26.3.1", "known_error": "In our only tests with gaps over 1 eV in r²SCAN, on three oxides and TiCoSb, whose gaps reach 2.2 eV, it fell short of all 14 measured coefficients, typically by a third. Our checks add no k-points between the lines that a note describes, so a value can occasionally be off by several times what they show, above all where many bands cross near an edge, as in a supercell."}, "notes": ["Each mass is that of one parabolic band with as many holes and the same conductivity or Seebeck coefficient.", "While one sign of carrier conducts, the coefficient depends on how the relaxation time changes with energy, and not on its length. The second set of values has scattering in proportion to the density of states, which in doped crystals missed measurements by more, nearly always falling short, and sometimes had the wrong sign.", "The highest power factor is sought among the dopings of 10¹⁷ to 10²¹ per cm³ that give the coefficient the carriers' own sign, and leave the Fermi level within 0.5 eV of the gap.", "Doping only moves the Fermi level in the static crystal's bands, which is crude at 10²¹ per cm³. Phonon drag and polarons are left out, and whether the crystal can be so doped or so heated isn't calculated.", "The remaining notes are on the crystal's structure and ground state.", "The gap in r²SCAN is typically 20 to 30% too narrow, by our tests."], "caution": "Some of these results are doubtful; see the notes after them.", "structure": {"cell": {"a": 9.611, "b": 18.12, "c": 5.268, "beta": 100.28}, "sites": [["Mg", "2a", 0, 0, 0], ["Mg", "4g", 0, 0.1799, 0], ["Mg", "4h", 0, 0.0999, 0.5], ["Mg", "4h", 0, 0.2638, 0.5], ["Si", "8j", 0.2062, 0.3288, 0.2451], ["Si", "8j", 0.2179, 0.4155, 0.7543], ["O", "4i", 0.0673, 0, 0.6089], ["O", "4i", 0.3351, 0, 0.2918], ["O", "8j", 0.1119, 0.0896, 0.1893], ["O", "8j", 0.1178, 0.254, 0.2207], ["O", "8j", 0.1221, 0.1786, 0.7038], ["O", "8j", 0.1526, 0.3654, 0.5018], ["O", "8j", 0.157, 0.3822, -0.0025]], "relaxed_in": "r²SCAN", "starting_structure": "a calculated one from the Alexandria database"}, "values": {"net_doping_per_cm3": [1e+18, 1e+19, 1e+20, 1e+21], "seebeck_coefficient_microvolt_per_K": {"300 K": [723, 525, 324, 106], "600 K": [723, 525, 325, 106], "900 K": [725, 526, 326, 108]}, "seebeck_coefficient_with_scattering_by_density_of_states_microvolt_per_K": {"300 K": [724, 526, 325, 107], "600 K": [724, 525, 325, 106], "900 K": [728, 529, 329, 113]}, "seebeck_coefficient_by_axis_microvolt_per_K": {"best conducting": {"300 K": [723, 525, 325, 106], "600 K": [724, 525, 325, 106], "900 K": [724, 526, 326, 107]}, "second": {"300 K": [724, 526, 326, 109], "600 K": [725, 527, 326, 109], "900 K": [745, 546, 347, 140]}, "third": {"300 K": [703, 505, 305, 86], "600 K": [714, 515, 315, 97], "900 K": [747, 549, 350, 151]}}, "conductivity_over_relaxation_time_1e18_per_ohm_m_s": {"300 K": [7.4e-05, 0.00074, 0.0073, 0.058], "600 K": [3.8e-05, 0.00038, 0.0037, 0.029], "900 K": [2.5e-05, 0.00025, 0.0025, 0.02]}, "conductivity_over_relaxation_time_by_axis_1e18_per_ohm_m_s": {"best conducting": {"300 K": [0.00022, 0.0022, 0.021, 0.17], "600 K": [0.00011, 0.0011, 0.011, 0.086], "900 K": [7.4e-05, 0.00074, 0.0073, 0.058]}, "second": {"300 K": [1.9e-06, 1.9e-05, 0.00019, 0.0015], "600 K": [9.8e-07, 9.8e-06, 9.6e-05, 0.00077], "900 K": [6.7e-07, 6.7e-06, 6.6e-05, 0.00053]}, "third": {"300 K": [1.8e-06, 1.8e-05, 0.00018, 0.0013], "600 K": [8.3e-07, 8.2e-06, 8e-05, 0.00061], "900 K": [5.5e-07, 5.5e-06, 5.4e-05, 0.00042]}}, "fermi_level_below_the_valence_band_top_eV": {"300 K": [-0.21, -0.15, -0.09, -0.02], "600 K": [-0.42, -0.3, -0.18, -0.05], "900 K": [-0.64, -0.46, -0.28, -0.08]}, "conductivity_mass_in_electron_masses": {"300 K": [380, 380, 390, 490], "600 K": [750, 750, 770, 970], "900 K": [1100, 1100, 1100, 1400]}, "seebeck_mass_in_electron_masses": {"300 K": [5.9, 5.9, 5.7, 3.9], "600 K": [3.0, 3.0, 2.9, 1.9], "900 K": [2.0, 2.0, 1.9, 1.3]}, "highest_power_factor_over_relaxation_time_1e10_W_per_m_K2_s": {"300 K": 0.11, "600 K": 0.054, "900 K": 0.037}, "doping_at_that_power_factor_per_cm3": {"300 K": 4e+20, "600 K": 4e+20, "900 K": 4e+20}, "seebeck_coefficient_at_that_power_factor_microvolt_per_K": {"300 K": 206, "600 K": 207, "900 K": 204}, "gap_of_these_bands_eV": 4.02}, "ground_state": {"method": "r²SCAN", "program": "dft", "energy_above_hull_meV_per_atom": 50, "magnetic_order": "none"}, "notes_on_the_results": {"notes": ["The holes are so heavy that they may hop rather than move in bands, which the calculation assumes.", "The bands have a gap of 4.02 eV, against a gap of 4.02 eV without spin–orbit coupling.", "Within 0.3 eV of their top, the valence bands have maxima at the zone-boundary point k = (0, 1, 0) (one valley). Here k is in the reciprocal axes of the conventional cell. Valleys with a barrier of under 15 meV between them count as one. Where two bands cross, the interpolation can make the crossing look like a valley.", "The sums count the calculated bands' states within 1.2 eV of the band edges, with BoltzTraP2's limit on the Fermi function's argument (fd._FD_XMAX) set to 60. For the second set, our script finds the mean squared velocity at each energy in bins of 0.005 meV, on up to eight randomly shifted k-meshes.", "BoltzTraP2 interpolated the bands from 126 k-points that symmetry leaves distinct, and misses further points near the edges by about 1 meV. The crystal's lattice planes lie up to 9.1 Å apart, so each k-point near a band edge was put on a line of 12 across the zone, at right angles to those planes. As a check, the sums were repeated with lines of half as many, and with a Fourier series that is smoother from one line to the next, each time with other random shifts. That changes the given tables of Seebeck coefficients and conductivities by 2% or less, with a coefficient's size taken as at least 86 μV/K and at most 500.", "The values without an axis are for grains of all orientations side by side. In so low a symmetry the axes are the conductivity's principal ones, which are found anew at each doping and temperature. It can conduct under 5% as well along the second and along the third as it does at best, so the coefficient there is of little use."]}, "run_times": {"this_property": ["r²SCAN+SOC single point with band energies, 2 runs (39 atoms, 24 k-points): 43 s (bands at 36 k-points) and 43 s (bands at 32 k-points) on 16 vCPUs (Intel Xeon).", "r²SCAN+SOC single point with band energies (39 atoms, 24 k-points, bands at 96 k-points): 2.8 min on 16 vCPUs (Intel Xeon).", "BoltzTraP2, band interpolation and Boltzmann transport, 3 runs (39 atoms, 7 bands): from 6 s to 11 s (both of those: 126 irreducible k-points) on 4 vCPUs (AMD EPYC), summing to 24 s.", "BoltzTraP2, band interpolation and search for valleys (39 atoms, 7 bands, 36 irreducible k-points): 2 s on 4 vCPUs (AMD EPYC).", "Together these used 69 vCPU-minutes."]}}